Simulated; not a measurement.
{"material": "amorphous SiO₂/largely crystalline HfO₂ with an oxide layer of 75% La and 25% Dy", "family": "dipole layers between amorphous silica and largely crystalline hafnia", "design": {"dopant": "La", "codopant": "Dy", "share": 25}, "added_cations_1e14_per_cm2": {"Dy": 1.81, "La": 5.44}, "method": "Learned potentials made this structure. NEP89 quenched the two films, and PET-MAD relaxed them, and then, with every mass set to 25 u, melted the middle of the stack at 5000 K, held it at 3200 K for 4.5 ps, cooled it to 1400 K in 9 ps and then to 100 K, and relaxed it. r²SCAN in our DFT code at 500 eV (PAW, Γ point, dipole correction) then relaxed it for up to 12 steps, towards 0.12 eV/Å. Atoms tagged 0 stayed where the potentials put them, and those tagged 2 moved as one body. The undoped stacks' and crystalline oxides' values were calculated beforehand in our DFT code, with the same PAW files. A threshold shift is the vacuum step of a blank, which is the same stack with a layer of HfO₂, less this stack's. The learned potential is poor for open 4f shells, so it melted Y in place of Dy, and only the DFT relaxation tells the two apart. There Dy is trivalent, with its 4f electrons held in the core, so their levels are left out of the gap.", "check_against_measurements": "This method missed its check: for six elements, differences between mean shifts were 0.32 V off, where 0.25 was allowed and predicting no change gives 0.44. That supports a large change's direction, and not its size. The other quantities are unchecked. Measured with Dy alone, in other stacks: about −0.25 V from a 1 nm cap, of which an unknown share reached the interface (Van Elshocht et al., Journal of Vacuum Science and Technology B 27, 209, 2009).", "limits": "There is no silicon channel, gate metal or fixed charge, and the layer was put at the interface by hand. The potentials have no explicit long-range electrostatics. PET-MAD's energies favour large dipoles more than r²SCAN's do, so it probably exaggerates differences between layers. The slab's free faces can set its gap. The melt's height is fixed by an assumed volume for each oxide, which the added thickness mostly repeats.", "note": "This is one small glass. Its step scatters from glass to glass by 0.6 to 1.2 V, depending on the layer, so only the mean of many is a prediction. A state's shares are as our DFT code divides it among the atoms, and another division would give other shares.", "caution": "Some of these results are doubtful; see the notes after them.", "zero_of_the_shifts": "The blank only adds HfO₂ to HfO₂, which should shift nothing, yet its vacuum step lies 0.26 ± 0.05 V from that of the stack with no layer, for an unknown cause. So the zero of these shifts is unsure by about that much, and those from the blank were mostly more negative than the measured ones.", "threshold_shift_of_all_cells_V": {"mean": -0.62, "standard_error": 0.06, "cells": 127, "mean_from_the_stack_with_no_layer": -0.359}, "r2SCAN": {"vacuum_step_hafnia_less_silica_eV": -0.145, "slab_gap_eV": 3.9, "highest_filled_state_shares": {"O": 0.95, "Si": 0.0, "Hf": 0.05, "La": 0.0, "Dy": 0.0}, "lowest_empty_state_shares": {"O": 0.22, "Si": 0.03, "Hf": 0.01, "La": 0.74, "Dy": 0.0}, "threshold_shift_V": -1.499, "largest_force_left_eV_per_angstrom": 0.102, "dopants": {"Dy": {"effective_coordination_number": 4.21, "oxygen_bond_angstrom": 2.186, "share_of_its_oxygens_on_Si": 0.25, "share_of_its_oxygens_on_Hf": 0.62}, "La": {"effective_coordination_number": 5.76, "oxygen_bond_angstrom": 2.454, "share_of_its_oxygens_on_Si": 0.38, "share_of_its_oxygens_on_Hf": 0.62}}, "Si_O_Si_bridges": 43, "oxygens_on_one_Si": 10, "O_O_bonds": 0}, "structure_from_the_learned_potentials": {"cell_angstrom": [10.5, 10.5, 30.0], "elements": "O O O O O O Si Si Si O O O Si O Si Si Si Si O O O O O Si O O O Si O O Si O O O Si O O O Si O O Si O O O O O Si Si O Si O O O O O Si O O Si O Si O Si Si Si O O Si O O O O Hf Hf O Hf Hf O O Hf O O O Hf O O O O O O O Hf O Hf O O O O O Hf Hf O O O Hf Hf Hf O Hf O Hf O O O Hf O Hf O O O O O Hf O O O O O Hf O O Hf O Hf O O O Hf O O Hf Hf O O O O O O La O Dy O O La O O O La O La La Dy La", "tags": "11001100000011010001100001110101101101101100000100001011100001010101011112222112122221212122212121222122211211112112121221211112221211111111221211111111111111111111", "positions_angstrom": [[10.454, 5.611, 12.742], [2.98, 5.724, 10.988], [2.245, 6.961, 6.259], [9.739, 0.756, 5.472], [1.305, 1.359, 11.481], [6.631, 10.06, 10.54], [4.377, 3.445, 7.04], [8.325, 4.834, 6.821], [2.793, 5.748, 7.187], [3.972, 4.904, 6.408], [1.731, 2.239, 9.11], [9.006, 8.667, 5.8], [6.304, 1.818, 13.588], [2.373, 9.475, 12.098], [6.05, 4.673, 9.048], [7.664, 10.455, 11.691], [5.438, 9.182, 6.876], [8.047, 7.608, 6.597], [8.058, 1.578, 7.243], [3.117, 3.26, 11.437], [4.074, 8.011, 10.534], [2.16, 9.079, 8.009], [0.265, 2.458, 7.049], [9.608, 6.411, 8.831], [4.755, 3.789, 8.6], [7.048, 3.789, 9.989], [10.326, 7.088, 14.951], [0.982, 10.252, 11.644], [3.973, 8.956, 6.201], [8.766, 3.82, 11.892], [6.451, 1.424, 7.121], [8.319, 1.39, 11.11], [5.112, 5.224, 12.315], [10.213, 9.863, 7.679], [9.984, 4.811, 11.425], [0.638, 3.879, 10.813], [1.187, 9.284, 5.602], [5.52, 6.028, 9.782], [3.581, 4.711, 12.162], [9.506, 5.06, 7.933], [9.426, 5.94, 10.37], [9.554, 5.914, 14.093], [5.422, 9.258, 8.52], [1.712, 4.614, 7.659], [3.032, 2.526, 6.926], [6.487, 8.022, 6.47], [5.645, 2.652, 6.408], [3.914, 6.539, 9.967], [9.346, 2.083, 6.383], [3.34, 6.514, 8.5], [2.411, 8.58, 6.474], [6.914, 4.845, 7.667], [4.958, 8.854, 12.686], [8.411, 7.38, 8.206], [0.587, 9.564, 10.168], [8.242, 8.986, 12.013], [1.767, 2.692, 10.698], [0.404, 7.352, 8.603], [8.251, 6.157, 5.884], [1.647, 2.975, 7.681], [6.047, 0.08, 6.317], [3.898, 9.287, 11.567], [5.942, 1.275, 8.654], [7.594, 2.888, 11.226], [10.173, 9.781, 6.058], [5.47, 10.497, 9.542], [8.738, 3.546, 5.899], [4.181, 0.07, 10.535], [0.667, 8.96, 8.623], [6.314, 2.615, 12.15], [10.459, 10.252, 12.904], [4.798, 1.677, 14.056], [9.347, 2.601, 16.761], [2.109, 4.438, 22.996], [9.106, 4.432, 23.002], [0.358, 0.296, 22.704], [0.363, 7.021, 24.097], [7.544, 8.674, 20.267], [5.389, 1.92, 20.007], [7.36, 5.547, 22.717], [8.686, 0.853, 17.668], [7.36, 0.298, 22.711], [5.612, 5.878, 24.528], [0.342, 3.018, 22.513], [3.859, 1.768, 24.097], [1.941, 5.301, 16.861], [2.108, 0.628, 24.514], [1.159, 2.823, 15.327], [5.606, 3.066, 24.481], [2.988, 0.985, 17.311], [2.118, 8.321, 24.46], [3.876, 8.27, 22.508], [0.354, 1.77, 24.096], [3.631, 6.469, 19.559], [3.867, 7.023, 24.096], [9.484, 4.515, 14.908], [9.113, 8.318, 24.474], [8.597, 7.106, 19.613], [2.113, 5.881, 24.52], [2.101, 3.068, 24.463], [5.613, 9.683, 22.992], [9.449, 5.293, 19.362], [9.109, 0.623, 24.522], [3.862, 0.298, 22.702], [5.617, 8.32, 24.471], [7.209, 2.927, 20.398], [5.763, 7.908, 17.153], [5.612, 4.432, 23.004], [2.415, 9.353, 20.251], [3.49, 2.707, 20.539], [5.675, 4.368, 20.925], [5.4, 5.392, 19.176], [5.604, 0.623, 24.519], [5.986, 7.385, 19.434], [2.271, 4.308, 20.859], [7.357, 1.769, 24.104], [7.166, 4.201, 18.832], [9.108, 9.682, 22.994], [3.868, 3.848, 18.842], [9.116, 5.876, 24.525], [3.867, 3.019, 22.515], [0.192, 0.019, 18.617], [3.864, 5.545, 22.712], [2.269, 9.926, 18.224], [5.705, 9.486, 20.892], [9.195, 9.808, 20.921], [8.105, 6.526, 13.651], [9.1, 3.066, 24.479], [7.355, 3.016, 22.518], [2.111, 9.687, 22.988], [8.833, 1.747, 19.69], [0.359, 5.544, 22.711], [4.145, 8.36, 20.233], [1.938, 1.509, 20.313], [10.498, 0.846, 20.406], [8.843, 4.216, 20.906], [0.464, 3.923, 18.664], [1.53, 8.52, 17.023], [2.083, 5.212, 19.013], [9.25, 5.502, 17.341], [0.357, 8.269, 22.511], [7.365, 7.023, 24.103], [0.223, 4.112, 16.637], [7.366, 8.267, 22.513], [7.419, 2.532, 14.523], [4.263, 9.123, 18.325], [6.941, 1.604, 17.346], [5.775, 5.922, 17.266], [4.425, 7.831, 15.765], [8.737, 8.897, 14.306], [2.943, 4.76, 13.656], [4.883, 1.856, 17.786], [7.124, 0.387, 13.205], [9.318, 0.013, 15.913], [6.375, 7.12, 12.104], [7.9, 9.577, 18.52], [4.944, 3.389, 16.299], [7.501, 8.135, 16.235], [2.447, 7.082, 15.352], [0.596, 6.48, 19.286], [9.782, 1.874, 14.386], [7.217, 4.045, 16.35], [3.35, 3.01, 14.957], [9.704, 7.976, 17.573]]}, "structure_after_r2SCAN": {"cell_angstrom": [10.5, 10.5, 30.0], "elements": "O O O O O O Si Si Si O O O Si O Si Si Si Si O O O O O Si O O O Si O O Si O O O Si O O O Si O O Si O O O O O Si Si O Si O O O O O Si O O Si O Si O Si Si Si O O Si O O O O Hf Hf O Hf Hf O O Hf O O O Hf O O O O O O O Hf O Hf O O O O O Hf Hf O O O Hf Hf Hf O Hf O Hf O O O Hf O Hf O O O O O Hf O O O O O Hf O O Hf O Hf O O O Hf O O Hf Hf O O O O O O La O Dy O O La O O O La O La La Dy La", "tags": "11001100000011010001100001110101101101101100000100001011100001010101011112222112122221212122212121222122211211112112121221211112221211111111221211111111111111111111", "positions_angstrom": [[10.589, 5.628, 12.634], [3.07, 5.738, 11.032], [2.245, 6.961, 6.259], [9.739, 0.756, 5.472], [1.353, 1.382, 11.481], [6.677, 10.041, 10.498], [4.377, 3.445, 7.04], [8.325, 4.834, 6.821], [2.793, 5.748, 7.187], [3.972, 4.904, 6.408], [1.731, 2.239, 9.11], [9.006, 8.667, 5.8], [6.464, 1.732, 13.543], [2.413, 9.493, 12.077], [6.05, 4.673, 9.048], [7.778, 10.413, 11.587], [5.438, 9.182, 6.876], [8.047, 7.608, 6.597], [8.058, 1.578, 7.243], [3.19, 3.254, 11.391], [4.031, 8.05, 10.462], [2.16, 9.079, 8.009], [0.265, 2.458, 7.049], [9.608, 6.411, 8.831], [4.755, 3.789, 8.6], [7.067, 3.786, 9.968], [10.51, 7.109, 14.822], [1.039, 10.27, 11.606], [3.973, 8.956, 6.201], [8.844, 3.786, 11.83], [6.451, 1.424, 7.121], [8.39, 1.367, 10.995], [5.238, 5.165, 12.254], [10.213, 9.863, 7.679], [10.041, 4.801, 11.374], [0.709, 3.9, 10.751], [1.187, 9.284, 5.602], [5.54, 6.05, 9.75], [3.699, 4.674, 12.149], [9.506, 5.06, 7.933], [9.423, 5.93, 10.355], [9.72, 5.926, 14.002], [5.422, 9.258, 8.52], [1.712, 4.614, 7.659], [3.032, 2.526, 6.926], [6.487, 8.022, 6.47], [5.645, 2.652, 6.408], [3.94, 6.556, 9.961], [9.346, 2.083, 6.383], [3.34, 6.514, 8.5], [2.411, 8.58, 6.474], [6.914, 4.845, 7.667], [4.986, 8.794, 12.633], [8.411, 7.38, 8.206], [0.617, 9.587, 10.146], [8.362, 8.937, 11.863], [1.823, 2.704, 10.683], [0.404, 7.352, 8.603], [8.251, 6.157, 5.884], [1.647, 2.975, 7.681], [6.047, 0.08, 6.317], [3.93, 9.285, 11.538], [5.942, 1.275, 8.654], [7.659, 2.858, 11.172], [10.173, 9.781, 6.058], [5.496, 10.494, 9.543], [8.738, 3.546, 5.899], [4.226, 0.091, 10.547], [0.667, 8.96, 8.623], [6.403, 2.546, 12.111], [10.506, 10.266, 12.841], [4.979, 1.546, 14.055], [9.608, 2.606, 16.631], [2.433, 4.437, 22.809], [9.43, 4.431, 22.815], [0.682, 0.296, 22.518], [0.687, 7.021, 23.911], [7.851, 8.684, 20.101], [5.712, 1.935, 19.852], [7.685, 5.546, 22.53], [8.998, 0.861, 17.554], [7.685, 0.297, 22.524], [5.936, 5.877, 24.342], [0.666, 3.018, 22.326], [4.183, 1.768, 23.91], [2.231, 5.241, 16.695], [2.432, 0.628, 24.328], [1.352, 2.8, 15.178], [5.93, 3.065, 24.295], [3.258, 1.033, 16.989], [2.442, 8.321, 24.274], [4.201, 8.27, 22.322], [0.678, 1.769, 23.91], [3.915, 6.502, 19.338], [4.192, 7.023, 23.91], [9.693, 4.512, 14.783], [9.437, 8.318, 24.288], [8.893, 7.12, 19.455], [2.438, 5.881, 24.334], [2.425, 3.067, 24.276], [5.937, 9.682, 22.806], [9.736, 5.312, 19.191], [9.433, 0.623, 24.335], [4.186, 0.297, 22.516], [5.942, 8.319, 24.285], [7.538, 2.94, 20.221], [6.009, 7.893, 17.001], [5.936, 4.432, 22.818], [2.713, 9.38, 20.037], [3.827, 2.726, 20.366], [5.988, 4.377, 20.742], [5.696, 5.396, 19.002], [5.928, 0.622, 24.333], [6.267, 7.399, 19.239], [2.585, 4.314, 20.681], [7.681, 1.769, 23.917], [7.492, 4.239, 18.674], [9.432, 9.682, 22.808], [4.181, 3.856, 18.672], [9.44, 5.875, 24.339], [4.191, 3.018, 22.329], [0.514, 0.049, 18.436], [4.189, 5.545, 22.525], [2.565, 9.993, 18.002], [6.007, 9.488, 20.704], [9.517, 9.817, 20.736], [8.252, 6.497, 13.575], [9.424, 3.066, 24.293], [7.679, 3.016, 22.332], [2.435, 9.687, 22.802], [9.176, 1.756, 19.558], [0.683, 5.543, 22.524], [4.432, 8.389, 20.039], [2.3, 1.514, 20.067], [10.846, 0.843, 20.248], [9.151, 4.232, 20.733], [0.738, 3.932, 18.516], [1.838, 8.56, 16.843], [2.38, 5.207, 18.849], [9.539, 5.53, 17.176], [0.681, 8.268, 22.325], [7.689, 7.023, 23.917], [0.47, 4.107, 16.5], [7.691, 8.267, 22.327], [7.617, 2.45, 14.418], [4.573, 9.208, 18.129], [7.249, 1.613, 17.263], [6.059, 5.905, 17.093], [4.683, 7.772, 15.597], [8.876, 8.918, 14.199], [3.116, 4.701, 13.656], [5.19, 1.783, 17.662], [7.257, 0.306, 13.111], [9.573, -0.01, 15.796], [6.467, 7.091, 12.103], [8.23, 9.577, 18.364], [5.228, 3.337, 16.212], [7.72, 8.153, 16.098], [2.702, 7.016, 15.191], [0.9, 6.492, 19.09], [9.994, 1.855, 14.281], [7.472, 4.035, 16.211], [3.557, 2.89, 14.989], [10.017, 8.004, 17.434]]}, "notes_on_the_results": {"known_limit": "Where our DFT code holds a lanthanide's 4f shell in the core, it uses pslibrary's PAW files with an added f projector. That projector was set by agreement with VASP, so a repeat in VASP isn't wholly independent. "}, "run_times": ["melt and quench of 2 cells with the learned potential PET-MAD, 64 runs (164 atoms): 2,838 to 6,521 s each on 4 vCPUs (AMD EPYC, Intel Xeon).", "r²SCAN relaxation in our DFT code, 127 runs (164 atoms): 148 to 838 s each on 16 vCPUs (AMD EPYC, Intel Xeon).", "HSE06 single point in our DFT code, 4 runs (164 atoms): 502 to 893 s each on 16 vCPUs (AMD EPYC, Intel Xeon)."]}